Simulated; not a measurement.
{"formula": "Sr3US7", "space_group": "Imm2", "property": "magnetic ground state among collinear orders", "method": {"name": "r²SCAN+rVV10", "program": "dft", "known_error": "On compounds of Ce, Yb and the actinides in our tests, it told rightly whether a magnet has a net moment or is an antiferromagnet in 29 of 41, and gave moments to 30 of 43 that have no magnetic order. Its competing phases and elements may have used any of our builds. Put on one zero, their energies agreed within 0.13 meV per atom in nine of ten, but about one magnetic run in fifty ended in another state."}, "notes": ["The moments are spins alone, and a site's is that within a sphere whose radius is about 0.4 of its atom's shortest bond.", "The values with spin–orbit coupling rest on a further run, with no atom moved and the spins started along c. All the others leave it out. A small change in an actinide's spin doesn't show that the coupling matters little.", "A partly filled 5f shell has several states in r²SCAN, and a calculation can end in one that is up to 0.1 eV per atom above the lowest, with another gap and another ranking of the magnetic orders.", "The moments on uranium are the spins alone, without the orbital moment, which opposes the spin and is usually as large or larger. The real moments on uranium, and their order, may be quite different, or they may vanish.", "r²SCAN puts the filled 5f levels of uranium too high and the empty ones too low, so the real gap may be much wider than r²SCAN's.", "The ground state's two gaps alone don't show whether spin–orbit coupling has inverted the bands.", "With spin–orbit coupling a gap in r²SCAN+rVV10 is usually too narrow, unless the bands are inverted, so it needn't be nearer the real one than the gap without."], "caution": "Some of these results are doubtful; see the notes after them.", "structure": {"cell": {"a": 5.434, "b": 11.473, "c": 8.77}, "sites": [["Sr", "2a", 0, 0, 0], ["Sr", "4d", 0, 0.2601, 0.2956], ["U", "2b", 0, 0.5, 0.9099], ["S", "2a", 0, 0, 0.3456], ["S", "4c", 0.3073, 0, 0.7075], ["S", "4d", 0, 0.2649, 0.9484], ["S", "4d", 0, 0.4089, 0.6031]], "relaxed_in": "r²SCAN+rVV10", "starting_structure": "a calculated one, made by putting other elements into a structure from the Materials Project or the Crystallography Open Database and relaxing it with the learned potential PET-OMat"}, "values": {"magnetic_order": "ferromagnetic", "kind_of_order_is_decided_in_this_method": false, "net_moment_μB_per_formula_unit": 2.0, "magnetisation_T": 0.085, "site_moments_μB": {"U": 1.88}, "with_spin_orbit": {"sizes_of_spin_moments_μB": {"U": 1.71}, "net_spin_moment_μB_per_formula_unit": 1.87}, "without_it_on_the_same_k_points": {"sizes_of_spin_moments_μB": {"U": 1.88}, "net_spin_moment_μB_per_formula_unit": 2.0}, "list_of_orders": [{"order": "parallel spins", "energy_meV_per_magnetic_atom": 0}, {"order": "spins opposed in none of the U–U pairs at 5.43 Å and half at 7.71 Å", "energy_meV_per_magnetic_atom": 0.6}, {"order": "spins opposed in none of the U–U pairs at 5.43 Å and all at 7.71 Å", "energy_meV_per_magnetic_atom": 0.7}, {"order": "spins opposed in all of the U–U pairs at 5.43 Å and half at 7.71 Å", "energy_meV_per_magnetic_atom": 2.5}]}, "ground_state": {"method": "r²SCAN+rVV10", "program": "dft", "energy_above_hull_meV_per_atom": 12}, "notes_on_the_results": {"notes": ["By their coarse meshes of k-points, the list's energies can be several meV off.", "The magnetic order is undecided, since the lowest states are too close to rank with confidence. One of them has opposed spins and no net moment, and the values are for another. The pairs that S bridges at over 140° are U–S–U at 5.43 Å (157°).", "This is the lowest state found from five collinear starts. The list's distances and energies, per U, are from rougher runs with fewer k-points, on the structure relaxed from parallel spins. With the full k-points, and relaxed only where that promised a gain, the best other state lies 0.6 meV per U higher. In the rougher runs, an opposed order at +2.5 meV per U has a gap in r²SCAN+rVV10 that is 0.23 eV wider than parallel spins'. The list leaves out the state without moments, which lies at +1299."]}}